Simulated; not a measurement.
{"material": "amorphous In₀.₆Si₀.₄O₁.₄₆N₀.₁₆ on 4H-SiC", "family": "amorphous insulators on GaN and silicon carbide", "design": {"channel": "4H-SiC", "host": "In", "guest": "Si", "share": 0.4, "nitrogen": 0.1}, "what": "one periodic stack of amorphous In₀.₆Si₀.₄O₁.₄₆N₀.₁₆ and 4H-SiC(0001), with two interfaces", "formula": "In26C120H24N8O73Si137", "method": "Quenched from the melt with the learned potential PET-MAD, and partly relaxed in r²SCAN with the channel's inner planes held. The barriers use this stack's line-up, HSE06 edges for the channel, and dielectric-dependent PBE0 edges for the vibrating glass. The channel is two mirrored halves, whose backs are capped with hydrogen and face each other across a gap.", "check_against_measurements": {"summary": "Barriers for holes were compared with 18 photoemission values from three groups, mostly of simple oxides on GaN. A change of insulator within one group's values was 0.63 eV off, against 1.03 eV for predicting no change, but among the metal oxides alone it was hardly better than predicting no change. Barriers for electrons failed the same check (1.6 eV off, no better than no change), and oxynitrides, the interface's own dipole and the other properties are unchecked.", "properties": {"barrier for holes": {"bar": "missed, with an error in a change of 0.63 eV, where 0.5 was allowed and predicting no change gives 1.03", "least_change_taken_as_resolved": "0.65 eV"}}, "failed": {"barrier for electrons": "an error in a change of 1.63 eV, against a bar of 0.50 and 1.60 for predicting no change"}}, "caveats": ["By our own rule, a cell is partly crystallised if its cations' strongest Bragg peak is over half a perfect crystal's. Glassy ones have 0.15 to 0.4 of it, and some lie between.", "The hybrid's gaps of these glasses can miss those of real films by about 2 eV either way. Silica's is 9.9 eV against a measured 8.9 (Afanas'ev and Stesmans, 2000), and MgO's barriers on GaN are 2.3 eV for holes and 0.1 for electrons, against a measured 1.2 and 2.8 (Supardan and colleagues, 2019)."], "caution": "Some of these results are doubtful; see the notes after them.", "quench_ps": 13.8, "partly_crystallised": false, "strongest_bragg_peak_of_the_cations": 0.253, "barriers_ev": {"electrons": -1.886, "holes": 2.553}, "r2scan_gap_at_one_k_point_ev": 0.102, "largest_force_left_ev_angstrom": 0.094, "structure_from_learned_potential": {"lattice_angstrom": [[9.228, 5.328, 0.0], [-9.228, 5.328, 0.0], [0.0, 0.0, 46.668]], "sites_fractional": [["Si", 0.0009, 0.5026, 0.5866], ["Si", 0.1673, 0.836, 0.5865], ["Si", 0.0033, 0.0054, 0.5862], ["Si", 0.1632, 0.3365, 0.59], ["Si", 0.3347, 0.6708, 0.5881], ["Si", 0.3359, 0.175, 0.5874], ["Si", 0.5026, 0.5048, 0.5872], ["Si", 0.6707, 0.8378, 0.5857], ["Si", 0.5031, 0.0052, 0.587], ["Si", 0.6694, 0.339, 0.5874], ["Si", 0.8399, 0.6739, 0.5861], ["Si", 0.833, 0.1673, 0.5878], ["C", 0.1692, 0.6703, 0.5739], ["C", 0.3347, 0.0048, 0.5744], ["C", 0.1688, 0.1728, 0.5739], ["C", 0.3338, 0.5034, 0.5751], ["C", 0.5008, 0.836, 0.574], ["C", 0.5015, 0.3383, 0.5736], ["C", 0.6689, 0.6694, 0.5734], ["C", 0.8359, 0.0029, 0.5731], ["C", 0.668, 0.1704, 0.5738], ["C", 0.8363, 0.5047, 0.5732], ["C", 0.0045, 0.8394, 0.5728], ["C", 0.9995, 0.3352, 0.574], ["Si", 0.1671, 0.667, 0.5334], ["Si", 0.3335, 0.0011, 0.5336], ["Si", 0.1671, 0.1683, 0.5337], ["Si", 0.333, 0.5002, 0.5341], ["Si", 0.4998, 0.8335, 0.5334], ["Si", 0.5, 0.3342, 0.5334], ["Si", 0.6667, 0.6666, 0.5332], ["Si", 0.834, 0.0007, 0.5331], ["Si", 0.667, 0.1675, 0.5335], ["Si", 0.8336, 0.5004, 0.5332], ["Si", 0.0008, 0.8343, 0.5329], ["Si", 0.9999, 0.3333, 0.5338], ["C", 0.1667, 0.5, 0.5199], ["C", 0.3333, 0.8333, 0.5199], ["C", 0.1667, 1.0, 0.5199], ["C", 0.3333, 0.3333, 0.5199], ["C", 0.5, 0.6667, 0.5199], ["C", 0.5, 0.1667, 0.5199], ["C", 0.6667, 0.5, 0.5199], ["C", 0.8333, 0.8333, 0.5199], ["C", 0.6667, 1.0, 0.5199], ["C", 0.8333, 0.3333, 0.5199], ["C", 0.0, 0.6667, 0.5199], ["C", 0.0, 0.1667, 0.5199], ["Si", 0.1667, 0.5, 0.4793], ["Si", 0.3333, 0.8333, 0.4793], ["Si", 0.1667, 1.0, 0.4793], ["Si", 0.3333, 0.3333, 0.4793], ["Si", 0.5, 0.6667, 0.4793], ["Si", 0.5, 0.1667, 0.4793], ["Si", 0.6667, 0.5, 0.4793], ["Si", 0.8333, 0.8333, 0.4793], ["Si", 0.6667, 1.0, 0.4793], ["Si", 0.8333, 0.3333, 0.4793], ["Si", 0.0, 0.6667, 0.4793], ["Si", 0.0, 0.1667, 0.4793], ["C", 0.1667, 0.6667, 0.4658], ["C", 0.3333, 0.0, 0.4658], ["C", 0.1667, 0.1667, 0.4658], ["C", 0.3333, 0.5, 0.4658], ["C", 0.5, 0.8333, 0.4658], ["C", 0.5, 0.3333, 0.4658], ["C", 0.6667, 0.6667, 0.4658], ["C", 0.8333, 0.0, 0.4658], ["C", 0.6667, 0.1667, 0.4658], ["C", 0.8333, 0.5, 0.4658], ["C", 0.0, 0.8333, 0.4658], ["C", 0.0, 0.3333, 0.4658], ["Si", 0.1667, 0.6667, 0.4253], ["Si", 0.3333, 0.0, 0.4253], ["Si", 0.1667, 0.1667, 0.4253], ["Si", 0.3333, 0.5, 0.4253], ["Si", 0.5, 0.8333, 0.4253], ["Si", 0.5, 0.3333, 0.4253], ["Si", 0.6667, 0.6667, 0.4253], ["Si", 0.8333, 0.0, 0.4253], ["Si", 0.6667, 0.1667, 0.4253], ["Si", 0.8333, 0.5, 0.4253], ["Si", 0.0, 0.8333, 0.4253], ["Si", 0.0, 0.3333, 0.4253], ["C", 1.0, 0.5, 0.412], ["C", 0.1667, 0.8333, 0.412], ["C", 0.0, 0.0, 0.412], ["C", 0.1667, 0.3333, 0.412], ["C", 0.3333, 0.6667, 0.412], ["C", 0.3333, 0.1667, 0.412], ["C", 0.5, 0.5, 0.412], ["C", 0.6667, 0.8333, 0.412], ["C", 0.5, 1.0, 0.412], ["C", 0.6667, 0.3333, 0.412], ["C", 0.8333, 0.6667, 0.412], ["C", 0.8333, 0.1667, 0.412], ["Si", 1.0, 0.5, 0.3714], ["Si", 0.1667, 0.8333, 0.3714], ["Si", 0.0, 0.0, 0.3714], ["Si", 0.1667, 0.3333, 0.3714], ["Si", 0.3333, 0.6667, 0.3714], ["Si", 0.3333, 0.1667, 0.3714], ["Si", 0.5, 0.5, 0.3714], ["Si", 0.6667, 0.8333, 0.3714], ["Si", 0.5, 1.0, 0.3714], ["Si", 0.6667, 0.3333, 0.3714], ["Si", 0.8333, 0.6667, 0.3714], ["Si", 0.8333, 0.1667, 0.3714], ["C", 0.1667, 0.6667, 0.3579], ["C", 0.3333, 0.0, 0.3579], ["C", 0.1667, 0.1667, 0.3579], ["C", 0.3333, 0.5, 0.3579], ["C", 0.5, 0.8333, 0.3579], ["C", 0.5, 0.3333, 0.3579], ["C", 0.6667, 0.6667, 0.3579], ["C", 0.8333, 0.0, 0.3579], ["C", 0.6667, 0.1667, 0.3579], ["C", 0.8333, 0.5, 0.3579], ["C", 0.0, 0.8333, 0.3579], ["C", 0.0, 0.3333, 0.3579], ["H", 0.1667, 0.6667, 0.335], ["H", 0.3333, 0.0, 0.335], ["H", 0.1667, 0.1667, 0.335], ["H", 0.3333, 0.5, 0.335], ["H", 0.5, 0.8333, 0.335], ["H", 0.5, 0.3333, 0.335], ["H", 0.6667, 0.6667, 0.335], ["H", 0.8333, 0.0, 0.335], ["H", 0.6667, 0.1667, 0.335], ["H", 0.8333, 0.5, 0.335], ["H", 0.0, 0.8333, 0.335], ["H", 0.0, 0.3333, 0.335], ["Si", 0.998, 0.4996, 0.9968], ["Si", 0.1644, 0.8297, 0.998], ["Si", 0.9992, 0.9988, 0.9991], ["Si", 0.1583, 0.3284, 0.9989], ["Si", 0.3302, 0.6652, 0.0007], ["Si", 0.3346, 0.1691, 0.0031], ["Si", 0.4953, 0.4941, 0.9997], ["Si", 0.6626, 0.8319, 0.0014], ["Si", 0.4972, 0.9967, 0.0002], ["Si", 0.6627, 0.3344, 0.9991], ["Si", 0.8295, 0.6707, 0.9975], ["Si", 0.8297, 0.1634, 0.0014], ["C", 0.1633, 0.6639, 0.0129], ["C", 0.3312, 0.9981, 0.0133], ["C", 0.1651, 0.1667, 0.014], ["C", 0.3282, 0.496, 0.0122], ["C", 0.4965, 0.8317, 0.015], ["C", 0.5004, 0.3342, 0.0153], ["C", 0.6622, 0.6638, 0.0129], ["C", 0.8314, 0.9968, 0.0142], ["C", 0.6632, 0.1666, 0.0127], ["C", 0.8315, 0.5022, 0.0111], ["C", 0.9977, 0.8319, 0.0125], ["C", 0.9962, 0.3337, 0.0134], ["Si", 0.1656, 0.666, 0.0533], ["Si", 0.3327, 0.9989, 0.0538], ["Si", 0.1659, 0.1667, 0.054], ["Si", 0.332, 0.4988, 0.0534], ["Si", 0.4993, 0.8332, 0.0545], ["Si", 0.5007, 0.334, 0.0547], ["Si", 0.6663, 0.666, 0.0536], ["Si", 0.8334, 0.9993, 0.0541], ["Si", 0.6659, 0.1669, 0.0536], ["Si", 0.8335, 0.5009, 0.0527], ["Si", 0.9994, 0.8328, 0.0531], ["Si", 0.9998, 0.3342, 0.0536], ["C", 0.1667, 0.5, 0.0673], ["C", 0.3333, 0.8333, 0.0673], ["C", 0.1667, 1.0, 0.0673], ["C", 0.3333, 0.3333, 0.0673], ["C", 0.5, 0.6667, 0.0673], ["C", 0.5, 0.1667, 0.0673], ["C", 0.6667, 0.5, 0.0673], ["C", 0.8333, 0.8333, 0.0673], ["C", 0.6667, 1.0, 0.0673], ["C", 0.8333, 0.3333, 0.0673], ["C", 0.0, 0.6667, 0.0673], ["C", 0.0, 0.1667, 0.0673], ["Si", 0.1667, 0.5, 0.1079], ["Si", 0.3333, 0.8333, 0.1079], ["Si", 0.1667, 1.0, 0.1079], ["Si", 0.3333, 0.3333, 0.1079], ["Si", 0.5, 0.6667, 0.1079], ["Si", 0.5, 0.1667, 0.1079], ["Si", 0.6667, 0.5, 0.1079], ["Si", 0.8333, 0.8333, 0.1079], ["Si", 0.6667, 1.0, 0.1079], ["Si", 0.8333, 0.3333, 0.1079], ["Si", 0.0, 0.6667, 0.1079], ["Si", 0.0, 0.1667, 0.1079], ["C", 0.1667, 0.6667, 0.1214], ["C", 0.3333, 0.0, 0.1214], ["C", 0.1667, 0.1667, 0.1214], ["C", 0.3333, 0.5, 0.1214], ["C", 0.5, 0.8333, 0.1214], ["C", 0.5, 0.3333, 0.1214], ["C", 0.6667, 0.6667, 0.1214], ["C", 0.8333, 0.0, 0.1214], ["C", 0.6667, 0.1667, 0.1214], ["C", 0.8333, 0.5, 0.1214], ["C", 0.0, 0.8333, 0.1214], ["C", 0.0, 0.3333, 0.1214], ["Si", 0.1667, 0.6667, 0.1619], ["Si", 0.3333, 0.0, 0.1619], ["Si", 0.1667, 0.1667, 0.1619], ["Si", 0.3333, 0.5, 0.1619], ["Si", 0.5, 0.8333, 0.1619], ["Si", 0.5, 0.3333, 0.1619], ["Si", 0.6667, 0.6667, 0.1619], ["Si", 0.8333, 0.0, 0.1619], ["Si", 0.6667, 0.1667, 0.1619], ["Si", 0.8333, 0.5, 0.1619], ["Si", 0.0, 0.8333, 0.1619], ["Si", 0.0, 0.3333, 0.1619], ["C", 1.0, 0.5, 0.1752], ["C", 0.1667, 0.8333, 0.1752], ["C", 0.0, 0.0, 0.1752], ["C", 0.1667, 0.3333, 0.1752], ["C", 0.3333, 0.6667, 0.1752], ["C", 0.3333, 0.1667, 0.1752], ["C", 0.5, 0.5, 0.1752], ["C", 0.6667, 0.8333, 0.1752], ["C", 0.5, 1.0, 0.1752], ["C", 0.6667, 0.3333, 0.1752], ["C", 0.8333, 0.6667, 0.1752], ["C", 0.8333, 0.1667, 0.1752], ["Si", 1.0, 0.5, 0.2158], ["Si", 0.1667, 0.8333, 0.2158], ["Si", 0.0, 0.0, 0.2158], ["Si", 0.1667, 0.3333, 0.2158], ["Si", 0.3333, 0.6667, 0.2158], ["Si", 0.3333, 0.1667, 0.2158], ["Si", 0.5, 0.5, 0.2158], ["Si", 0.6667, 0.8333, 0.2158], ["Si", 0.5, 1.0, 0.2158], ["Si", 0.6667, 0.3333, 0.2158], ["Si", 0.8333, 0.6667, 0.2158], ["Si", 0.8333, 0.1667, 0.2158], ["C", 0.1667, 0.6667, 0.2293], ["C", 0.3333, 0.0, 0.2293], ["C", 0.1667, 0.1667, 0.2293], ["C", 0.3333, 0.5, 0.2293], ["C", 0.5, 0.8333, 0.2293], ["C", 0.5, 0.3333, 0.2293], ["C", 0.6667, 0.6667, 0.2293], ["C", 0.8333, 0.0, 0.2293], ["C", 0.6667, 0.1667, 0.2293], ["C", 0.8333, 0.5, 0.2293], ["C", 0.0, 0.8333, 0.2293], ["C", 0.0, 0.3333, 0.2293], ["H", 0.1667, 0.6667, 0.2523], ["H", 0.3333, 0.0, 0.2523], ["H", 0.1667, 0.1667, 0.2523], ["H", 0.3333, 0.5, 0.2523], ["H", 0.5, 0.8333, 0.2523], ["H", 0.5, 0.3333, 0.2523], ["H", 0.6667, 0.6667, 0.2523], ["H", 0.8333, 0.0, 0.2523], ["H", 0.6667, 0.1667, 0.2523], ["H", 0.8333, 0.5, 0.2523], ["H", 0.0, 0.8333, 0.2523], ["H", 0.0, 0.3333, 0.2523], ["O", 0.1632, 0.8312, 0.6222], ["In", 0.9728, 0.3126, 0.6502], ["O", 0.945, 0.1669, 0.9189], ["O", 0.7616, 0.4272, 0.7803], ["O", 0.8373, 0.1519, 0.9669], ["Si", 0.3198, 0.2616, 0.8961], ["In", 0.7093, 0.0558, 0.7061], ["O", 0.2033, 0.8542, 0.9012], ["O", 0.6176, 0.2549, 0.8358], ["N", 0.0065, 0.017, 0.9628], ["In", 0.991, 0.9379, 0.8885], ["In", 0.6854, 0.1957, 0.7954], ["Si", 0.9781, 0.1527, 0.9522], ["O", 0.1388, 0.2078, 0.7544], ["O", 0.7367, 0.7595, 0.8309], ["In", 0.7079, 0.5297, 0.6446], ["In", 0.1772, 0.007, 0.6464], ["O", 0.6747, 0.842, 0.6207], ["In", 0.4697, 0.6022, 0.8986], ["O", 0.4591, 0.9892, 0.7178], ["Si", 0.7873, 0.7214, 0.9295], ["N", 0.1356, 0.9285, 0.7287], ["O", 0.6369, 0.5976, 0.9178], ["O", 0.337, 0.682, 0.6243], ["O", 0.4976, 0.115, 0.7684], ["O", 0.0077, 0.5073, 0.6216], ["O", 0.6502, 0.9896, 0.7502], ["O", 0.4252, 0.5306, 0.6783], ["O", 0.3871, 0.8208, 0.7658], ["O", 0.8882, 0.1181, 0.6778], ["In", 0.0441, 0.5266, 0.8522], ["O", 0.8198, 0.6873, 0.9624], ["O", 0.3348, 0.1834, 0.6228], ["O", 0.413, 0.0106, 0.8648], ["O", 0.1267, 0.3053, 0.9639], ["O", 0.1101, 0.0822, 0.8071], ["O", 0.3513, 0.681, 0.9654], ["Si", 0.8709, 0.1533, 0.8525], ["O", 0.89, 0.2856, 0.7724], ["In", 0.1968, 0.0127, 0.9428], ["In", 0.0669, 0.6698, 0.9316], ["O", 0.9666, 0.793, 0.8049], ["N", 0.7139, 0.1196, 0.8702], ["O", 0.0042, 0.9079, 0.6764], ["In", 0.1544, 0.6654, 0.6482], ["O", 0.5009, 0.9736, 0.9651], ["Si", 0.7316, 0.3287, 0.6867], ["O", 0.6458, 0.4222, 0.6835], ["O", 0.6397, 0.826, 0.9664], ["O", 0.1215, 0.9134, 0.8524], ["In", 0.2941, 0.1605, 0.7757], ["In", 0.473, 0.3426, 0.8352], ["O", 0.6295, 0.1772, 0.668], ["In", 0.3005, 0.5682, 0.7087], ["Si", 0.1107, 0.9367, 0.8174], ["Si", 0.4949, 0.3282, 0.9492], ["O", 0.0379, 0.5548, 0.7537], ["O", 0.4996, 0.8118, 0.9194], ["In", 0.0806, 0.7087, 0.7257], ["O", 0.4867, 0.465, 0.9651], ["In", 0.5154, 0.7063, 0.6497], ["O", 0.2029, 0.6856, 0.6915], ["N", 0.2896, 0.4062, 0.8988], ["In", 0.0762, 0.1881, 0.7104], ["Si", 0.5114, 0.0208, 0.6558], ["O", 0.5018, 0.6681, 0.7295], ["In", 0.9626, 0.1301, 0.7835], ["Si", 0.5665, 0.6979, 0.839], ["Si", 0.4956, 0.8256, 0.9536], ["Si", 0.6204, 0.4537, 0.7722], ["In", 0.6366, 0.5927, 0.7083], ["N", 0.1731, 0.8311, 0.9622], ["O", 0.6926, 0.6307, 0.7809], ["O", 0.6693, 0.3498, 0.6214], ["Si", 0.4901, 0.9812, 0.7511], ["O", 0.5524, 0.0031, 0.8204], ["O", 0.509, 0.513, 0.6232], ["O", 0.348, 0.9838, 0.6659], ["O", 0.855, 0.692, 0.6206], ["O", 0.8059, 0.8997, 0.7814], ["O", 0.8074, 0.877, 0.9168], ["In", 0.6907, 0.9573, 0.897], ["O", 0.1668, 0.1098, 0.9072], ["O", 0.4838, 0.7148, 0.8101], ["O", 0.128, 0.382, 0.6935], ["O", 0.8998, 0.9781, 0.7219], ["O", 0.8283, 0.1526, 0.622], ["O", 0.0016, 0.5015, 0.9621], ["O", 0.0056, 0.3165, 0.8596], ["O", 0.0087, 0.0042, 0.6215], ["O", 0.5632, 0.9113, 0.6703], ["O", 0.3545, 0.1861, 0.968], ["O", 0.5523, 0.7783, 0.8671], ["Si", 0.8078, 0.7718, 0.8], ["O", 0.0503, 0.5374, 0.8962], ["In", 0.319, 0.3509, 0.6506], ["O", 0.8856, 0.4282, 0.671], ["In", 0.8421, 0.9361, 0.6517], ["N", 0.1551, 0.3402, 0.6263], ["O", 0.7035, 0.72, 0.6696], ["O", 0.5847, 0.4383, 0.739], ["O", 0.873, 0.7082, 0.7179], ["O", 0.9011, 0.0259, 0.8627], ["In", 0.3244, 0.0638, 0.7057], ["In", 0.5762, 0.7727, 0.7681], ["In", 0.0871, 0.3676, 0.9045], ["O", 0.2309, 0.7438, 0.8484], ["O", 0.2475, 0.1827, 0.6827], ["O", 0.503, 0.0032, 0.6218], ["O", 0.6384, 0.3332, 0.9642], ["N", 0.4681, 0.3517, 0.7911], ["N", 0.4549, 0.2758, 0.9161], ["In", 0.3542, 0.8257, 0.8103], ["O", 0.0084, 0.518, 0.8096], ["O", 0.7445, 0.2621, 0.7166], ["Si", 0.9718, 0.8826, 0.7115], ["O", 0.5022, 0.5355, 0.8503], ["Si", 0.5721, 0.0964, 0.8505], ["Si", 0.9344, 0.4553, 0.7788], ["Si", 0.248, 0.8813, 0.869], ["O", 0.8446, 0.1455, 0.818], ["O", 0.9269, 0.7357, 0.911], ["O", 0.3203, 0.2174, 0.8626], ["O", 0.2532, 0.9529, 0.8018]]}, "structure_after_r2scan": {"lattice_angstrom": [[9.228, 5.328, 0.0], [-9.228, 5.328, 0.0], [0.0, 0.0, 46.668]], "sites_fractional": [["Si", 0.0011, 0.501, 0.5873], ["Si", 0.1665, 0.8331, 0.5855], ["Si", 0.003, 0.0033, 0.5861], ["Si", 0.1639, 0.3347, 0.5904], ["Si", 0.3368, 0.6691, 0.5873], ["Si", 0.3359, 0.1708, 0.5871], ["Si", 0.5032, 0.5014, 0.5871], ["Si", 0.6703, 0.8357, 0.5857], ["Si", 0.5026, 0.0019, 0.5865], ["Si", 0.6691, 0.3354, 0.5873], ["Si", 0.8389, 0.6722, 0.5864], ["Si", 0.8322, 0.1656, 0.588], ["C", 0.1693, 0.6674, 0.5739], ["C", 0.3346, 0.002, 0.5741], ["C", 0.1691, 0.171, 0.5742], ["C", 0.3344, 0.5007, 0.5752], ["C", 0.5018, 0.8345, 0.5736], ["C", 0.5016, 0.3352, 0.5737], ["C", 0.6685, 0.6674, 0.5735], ["C", 0.8358, 0.0015, 0.5733], ["C", 0.6675, 0.1678, 0.5738], ["C", 0.8363, 0.503, 0.5737], ["C", 0.0032, 0.8371, 0.5727], ["C", 0.9997, 0.3338, 0.5746], ["Si", 0.1671, 0.6663, 0.5332], ["Si", 0.3335, 0.0007, 0.5333], ["Si", 0.1671, 0.168, 0.5336], ["Si", 0.3331, 0.4996, 0.5339], ["Si", 0.5001, 0.8332, 0.5331], ["Si", 0.5, 0.3336, 0.5333], ["Si", 0.6667, 0.6663, 0.5331], ["Si", 0.8339, 0.0004, 0.5331], ["Si", 0.667, 0.167, 0.5334], ["Si", 0.8338, 0.5002, 0.5334], ["Si", 0.0004, 0.8339, 0.5327], ["Si", 1.0, 0.3331, 0.5339], ["C", 0.1667, 0.5, 0.5199], ["C", 0.3333, 0.8333, 0.5199], ["C", 0.1667, 1.0, 0.5199], ["C", 0.3333, 0.3333, 0.5199], ["C", 0.5, 0.6667, 0.5199], ["C", 0.5, 0.1667, 0.5199], ["C", 0.6667, 0.5, 0.5199], ["C", 0.8333, 0.8333, 0.5199], ["C", 0.6667, 1.0, 0.5199], ["C", 0.8333, 0.3333, 0.5199], ["C", 0.0, 0.6667, 0.5199], ["C", 0.0, 0.1667, 0.5199], ["Si", 0.1667, 0.5, 0.4793], ["Si", 0.3333, 0.8333, 0.4793], ["Si", 0.1667, 1.0, 0.4793], ["Si", 0.3333, 0.3333, 0.4793], ["Si", 0.5, 0.6667, 0.4793], ["Si", 0.5, 0.1667, 0.4793], ["Si", 0.6667, 0.5, 0.4793], ["Si", 0.8333, 0.8333, 0.4793], ["Si", 0.6667, 1.0, 0.4793], ["Si", 0.8333, 0.3333, 0.4793], ["Si", 0.0, 0.6667, 0.4793], ["Si", 0.0, 0.1667, 0.4793], ["C", 0.1667, 0.6667, 0.4658], ["C", 0.3333, 0.0, 0.4658], ["C", 0.1667, 0.1667, 0.4658], ["C", 0.3333, 0.5, 0.4658], ["C", 0.5, 0.8333, 0.4658], ["C", 0.5, 0.3333, 0.4658], ["C", 0.6667, 0.6667, 0.4658], ["C", 0.8333, 0.0, 0.4658], ["C", 0.6667, 0.1667, 0.4658], ["C", 0.8333, 0.5, 0.4658], ["C", 0.0, 0.8333, 0.4658], ["C", 0.0, 0.3333, 0.4658], ["Si", 0.1667, 0.6667, 0.4253], ["Si", 0.3333, 0.0, 0.4253], ["Si", 0.1667, 0.1667, 0.4253], ["Si", 0.3333, 0.5, 0.4253], ["Si", 0.5, 0.8333, 0.4253], ["Si", 0.5, 0.3333, 0.4253], ["Si", 0.6667, 0.6667, 0.4253], ["Si", 0.8333, 0.0, 0.4253], ["Si", 0.6667, 0.1667, 0.4253], ["Si", 0.8333, 0.5, 0.4253], ["Si", 0.0, 0.8333, 0.4253], ["Si", 0.0, 0.3333, 0.4253], ["C", 1.0, 0.5, 0.412], ["C", 0.1667, 0.8333, 0.412], ["C", 0.0, 0.0, 0.412], ["C", 0.1667, 0.3333, 0.412], ["C", 0.3333, 0.6667, 0.412], ["C", 0.3333, 0.1667, 0.412], ["C", 0.5, 0.5, 0.412], ["C", 0.6667, 0.8333, 0.412], ["C", 0.5, 1.0, 0.412], ["C", 0.6667, 0.3333, 0.412], ["C", 0.8333, 0.6667, 0.412], ["C", 0.8333, 0.1667, 0.412], ["Si", 1.0, 0.5, 0.3714], ["Si", 0.1667, 0.8333, 0.3714], ["Si", 0.0, 0.0, 0.3714], ["Si", 0.1667, 0.3333, 0.3714], ["Si", 0.3333, 0.6667, 0.3714], ["Si", 0.3333, 0.1667, 0.3714], ["Si", 0.5, 0.5, 0.3714], ["Si", 0.6667, 0.8333, 0.3714], ["Si", 0.5, 1.0, 0.3714], ["Si", 0.6667, 0.3333, 0.3714], ["Si", 0.8333, 0.6667, 0.3714], ["Si", 0.8333, 0.1667, 0.3714], ["C", 0.1667, 0.6667, 0.3579], ["C", 0.3333, 0.0, 0.3579], ["C", 0.1667, 0.1667, 0.3579], ["C", 0.3333, 0.5, 0.3579], ["C", 0.5, 0.8333, 0.3579], ["C", 0.5, 0.3333, 0.3579], ["C", 0.6667, 0.6667, 0.3579], ["C", 0.8333, 0.0, 0.3579], ["C", 0.6667, 0.1667, 0.3579], ["C", 0.8333, 0.5, 0.3579], ["C", 0.0, 0.8333, 0.3579], ["C", 0.0, 0.3333, 0.3579], ["H", 0.1667, 0.6667, 0.335], ["H", 0.3333, 0.0, 0.335], ["H", 0.1667, 0.1667, 0.335], ["H", 0.3333, 0.5, 0.335], ["H", 0.5, 0.8333, 0.335], ["H", 0.5, 0.3333, 0.335], ["H", 0.6667, 0.6667, 0.335], ["H", 0.8333, 0.0, 0.335], ["H", 0.6667, 0.1667, 0.335], ["H", 0.8333, 0.5, 0.335], ["H", 0.0, 0.8333, 0.335], ["H", 0.0, 0.3333, 0.335], ["Si", 0.9989, 0.4984, 0.9972], ["Si", 0.1649, 0.8287, 0.9988], ["Si", 0.9982, 0.9977, 0.0002], ["Si", 0.1584, 0.3275, 0.9991], ["Si", 0.3307, 0.6643, 0.0007], ["Si", 0.3355, 0.1687, 0.0033], ["Si", 0.4961, 0.4936, 0.9998], ["Si", 0.6633, 0.8311, 0.0017], ["Si", 0.4977, 0.9959, 0.0004], ["Si", 0.6635, 0.333, 0.9997], ["Si", 0.8305, 0.6689, 0.998], ["Si", 0.8295, 0.1629, 0.0018], ["C", 0.1642, 0.663, 0.0129], ["C", 0.3318, 0.9979, 0.0133], ["C", 0.1658, 0.1661, 0.014], ["C", 0.3287, 0.4953, 0.0119], ["C", 0.4968, 0.8307, 0.0149], ["C", 0.5008, 0.3337, 0.0153], ["C", 0.663, 0.6631, 0.0128], ["C", 0.8307, 0.9964, 0.0145], ["C", 0.6634, 0.1655, 0.0128], ["C", 0.8323, 0.501, 0.0112], ["C", 0.9979, 0.8308, 0.0128], ["C", 0.9966, 0.3325, 0.0134], ["Si", 0.1658, 0.6658, 0.0534], ["Si", 0.3329, 0.999, 0.0539], ["Si", 0.1662, 0.1668, 0.0541], ["Si", 0.332, 0.4986, 0.0534], ["Si", 0.4992, 0.8329, 0.0546], ["Si", 0.5006, 0.3339, 0.0547], ["Si", 0.6662, 0.6657, 0.0536], ["Si", 0.8331, 0.999, 0.0543], ["Si", 0.6658, 0.1666, 0.0538], ["Si", 0.8336, 0.5006, 0.0528], ["Si", 0.9994, 0.8326, 0.0534], ["Si", 0.9998, 0.334, 0.0537], ["C", 0.1667, 0.5, 0.0673], ["C", 0.3333, 0.8333, 0.0673], ["C", 0.1667, 1.0, 0.0673], ["C", 0.3333, 0.3333, 0.0673], ["C", 0.5, 0.6667, 0.0673], ["C", 0.5, 0.1667, 0.0673], ["C", 0.6667, 0.5, 0.0673], ["C", 0.8333, 0.8333, 0.0673], ["C", 0.6667, 1.0, 0.0673], ["C", 0.8333, 0.3333, 0.0673], ["C", 0.0, 0.6667, 0.0673], ["C", 0.0, 0.1667, 0.0673], ["Si", 0.1667, 0.5, 0.1079], ["Si", 0.3333, 0.8333, 0.1079], ["Si", 0.1667, 1.0, 0.1079], ["Si", 0.3333, 0.3333, 0.1079], ["Si", 0.5, 0.6667, 0.1079], ["Si", 0.5, 0.1667, 0.1079], ["Si", 0.6667, 0.5, 0.1079], ["Si", 0.8333, 0.8333, 0.1079], ["Si", 0.6667, 1.0, 0.1079], ["Si", 0.8333, 0.3333, 0.1079], ["Si", 0.0, 0.6667, 0.1079], ["Si", 0.0, 0.1667, 0.1079], ["C", 0.1667, 0.6667, 0.1214], ["C", 0.3333, 0.0, 0.1214], ["C", 0.1667, 0.1667, 0.1214], ["C", 0.3333, 0.5, 0.1214], ["C", 0.5, 0.8333, 0.1214], ["C", 0.5, 0.3333, 0.1214], ["C", 0.6667, 0.6667, 0.1214], ["C", 0.8333, 0.0, 0.1214], ["C", 0.6667, 0.1667, 0.1214], ["C", 0.8333, 0.5, 0.1214], ["C", 0.0, 0.8333, 0.1214], ["C", 0.0, 0.3333, 0.1214], ["Si", 0.1667, 0.6667, 0.1619], ["Si", 0.3333, 0.0, 0.1619], ["Si", 0.1667, 0.1667, 0.1619], ["Si", 0.3333, 0.5, 0.1619], ["Si", 0.5, 0.8333, 0.1619], ["Si", 0.5, 0.3333, 0.1619], ["Si", 0.6667, 0.6667, 0.1619], ["Si", 0.8333, 0.0, 0.1619], ["Si", 0.6667, 0.1667, 0.1619], ["Si", 0.8333, 0.5, 0.1619], ["Si", 0.0, 0.8333, 0.1619], ["Si", 0.0, 0.3333, 0.1619], ["C", 1.0, 0.5, 0.1752], ["C", 0.1667, 0.8333, 0.1752], ["C", 0.0, 0.0, 0.1752], ["C", 0.1667, 0.3333, 0.1752], ["C", 0.3333, 0.6667, 0.1752], ["C", 0.3333, 0.1667, 0.1752], ["C", 0.5, 0.5, 0.1752], ["C", 0.6667, 0.8333, 0.1752], ["C", 0.5, 1.0, 0.1752], ["C", 0.6667, 0.3333, 0.1752], ["C", 0.8333, 0.6667, 0.1752], ["C", 0.8333, 0.1667, 0.1752], ["Si", 1.0, 0.5, 0.2158], ["Si", 0.1667, 0.8333, 0.2158], ["Si", 0.0, 0.0, 0.2158], ["Si", 0.1667, 0.3333, 0.2158], ["Si", 0.3333, 0.6667, 0.2158], ["Si", 0.3333, 0.1667, 0.2158], ["Si", 0.5, 0.5, 0.2158], ["Si", 0.6667, 0.8333, 0.2158], ["Si", 0.5, 1.0, 0.2158], ["Si", 0.6667, 0.3333, 0.2158], ["Si", 0.8333, 0.6667, 0.2158], ["Si", 0.8333, 0.1667, 0.2158], ["C", 0.1667, 0.6667, 0.2293], ["C", 0.3333, 0.0, 0.2293], ["C", 0.1667, 0.1667, 0.2293], ["C", 0.3333, 0.5, 0.2293], ["C", 0.5, 0.8333, 0.2293], ["C", 0.5, 0.3333, 0.2293], ["C", 0.6667, 0.6667, 0.2293], ["C", 0.8333, 0.0, 0.2293], ["C", 0.6667, 0.1667, 0.2293], ["C", 0.8333, 0.5, 0.2293], ["C", 0.0, 0.8333, 0.2293], ["C", 0.0, 0.3333, 0.2293], ["H", 0.1667, 0.6667, 0.2523], ["H", 0.3333, 0.0, 0.2523], ["H", 0.1667, 0.1667, 0.2523], ["H", 0.3333, 0.5, 0.2523], ["H", 0.5, 0.8333, 0.2523], ["H", 0.5, 0.3333, 0.2523], ["H", 0.6667, 0.6667, 0.2523], ["H", 0.8333, 0.0, 0.2523], ["H", 0.6667, 0.1667, 0.2523], ["H", 0.8333, 0.5, 0.2523], ["H", 0.0, 0.8333, 0.2523], ["H", 0.0, 0.3333, 0.2523], ["O", 0.1595, 0.826, 0.6211], ["In", 0.9722, 0.3071, 0.6504], ["O", 0.9431, 0.1584, 0.9192], ["O", 0.7783, 0.4181, 0.7802], ["O", 0.8361, 0.1508, 0.9671], ["Si", 0.3264, 0.2562, 0.8964], ["In", 0.7092, 0.0406, 0.7049], ["O", 0.2177, 0.846, 0.9015], ["O", 0.6345, 0.2458, 0.8359], ["N", 0.0021, 0.0134, 0.9637], ["In", 0.0031, 0.9273, 0.8882], ["In", 0.6994, 0.1853, 0.795], ["Si", 0.9752, 0.1489, 0.9529], ["O", 0.1524, 0.1831, 0.7539], ["O", 0.7511, 0.746, 0.8314], ["In", 0.7172, 0.5199, 0.6449], ["In", 0.1742, 0.997, 0.6455], ["O", 0.6714, 0.8359, 0.6208], ["In", 0.4794, 0.5972, 0.8998], ["O", 0.455, 0.9681, 0.7185], ["Si", 0.7978, 0.7148, 0.9296], ["N", 0.1199, 0.8855, 0.7268], ["O", 0.6481, 0.5916, 0.9174], ["O", 0.3422, 0.6781, 0.6236], ["O", 0.5093, 0.1047, 0.7687], ["O", 0.0095, 0.506, 0.6228], ["O", 0.657, 0.9762, 0.7491], ["O", 0.4175, 0.5131, 0.6791], ["O", 0.4019, 0.8109, 0.7675], ["O", 0.8877, 0.1025, 0.6773], ["In", 0.0602, 0.5163, 0.8525], ["O", 0.8243, 0.6839, 0.9627], ["O", 0.3357, 0.1743, 0.6229], ["O", 0.4282, 0.0021, 0.8644], ["O", 0.1251, 0.3017, 0.9637], ["O", 0.1296, 0.0803, 0.8083], ["O", 0.3523, 0.6807, 0.9652], ["Si", 0.8874, 0.144, 0.8526], ["O", 0.9049, 0.2747, 0.7717], ["In", 0.1874, 0.0099, 0.9451], ["In", 0.0813, 0.667, 0.9323], ["O", 0.9831, 0.7913, 0.8053], ["N", 0.7294, 0.1083, 0.87], ["O", 0.998, 0.8877, 0.6752], ["In", 0.1696, 0.6721, 0.6466], ["O", 0.5012, 0.9721, 0.9651], ["Si", 0.7139, 0.3068, 0.6865], ["O", 0.6287, 0.4006, 0.6829], ["O", 0.6416, 0.8261, 0.9666], ["O", 0.1375, 0.9053, 0.8527], ["In", 0.3162, 0.1607, 0.7775], ["In", 0.4943, 0.3366, 0.8378], ["O", 0.6091, 0.156, 0.6685], ["In", 0.2938, 0.5477, 0.7099], ["Si", 0.1278, 0.9329, 0.8179], ["Si", 0.4981, 0.3273, 0.9497], ["O", 0.056, 0.5466, 0.7539], ["O", 0.506, 0.81, 0.9195], ["In", 0.0514, 0.6619, 0.721], ["O", 0.4889, 0.4642, 0.965], ["In", 0.5134, 0.6875, 0.6489], ["O", 0.1931, 0.6559, 0.6902], ["N", 0.296, 0.4014, 0.8994], ["In", 0.0768, 0.1641, 0.7099], ["Si", 0.5033, 0.9988, 0.6552], ["O", 0.4943, 0.6423, 0.7316], ["In", 0.9787, 0.1201, 0.7838], ["Si", 0.5825, 0.6898, 0.8401], ["Si", 0.4976, 0.8251, 0.9539], ["Si", 0.6369, 0.4457, 0.7729], ["In", 0.6207, 0.5674, 0.7078], ["N", 0.1736, 0.83, 0.9627], ["O", 0.7123, 0.6234, 0.7807], ["O", 0.6695, 0.3406, 0.6216], ["Si", 0.4971, 0.9682, 0.7513], ["O", 0.5687, 0.9945, 0.8203], ["O", 0.51, 0.5044, 0.6234], ["O", 0.3342, 0.9459, 0.665], ["O", 0.852, 0.6909, 0.6211], ["O", 0.8152, 0.8914, 0.7824], ["O", 0.8198, 0.8701, 0.9165], ["In", 0.7028, 0.9542, 0.8991], ["O", 0.1743, 0.104, 0.9075], ["O", 0.499, 0.7045, 0.8111], ["O", 0.1162, 0.3611, 0.6977], ["O", 0.899, 0.9566, 0.7215], ["O", 0.8264, 0.152, 0.6223], ["O", 0.0054, 0.4987, 0.9625], ["O", 0.0195, 0.3074, 0.8606], ["O", 0.0091, 0.0035, 0.6216], ["O", 0.5591, 0.8942, 0.6702], ["O", 0.3553, 0.1854, 0.9677], ["O", 0.5699, 0.7736, 0.8677], ["Si", 0.8222, 0.7644, 0.8003], ["O", 0.0616, 0.532, 0.8964], ["In", 0.3229, 0.3365, 0.6499], ["O", 0.8697, 0.4106, 0.6716], ["In", 0.8392, 0.9185, 0.6509], ["N", 0.1584, 0.3386, 0.6274], ["O", 0.6981, 0.7029, 0.67], ["O", 0.5913, 0.424, 0.7401], ["O", 0.8568, 0.6797, 0.7156], ["O", 0.9225, 0.0189, 0.8612], ["In", 0.3071, 0.0216, 0.7051], ["In", 0.5866, 0.762, 0.7682], ["In", 0.0926, 0.3599, 0.9063], ["O", 0.2456, 0.7346, 0.8489], ["O", 0.2476, 0.1613, 0.6827], ["O", 0.5002, 0.9942, 0.6213], ["O", 0.6391, 0.3299, 0.9648], ["N", 0.4904, 0.3468, 0.7936], ["N", 0.466, 0.281, 0.9161], ["In", 0.3688, 0.8165, 0.8112], ["O", 0.0231, 0.5043, 0.8097], ["O", 0.7325, 0.2414, 0.7162], ["Si", 0.9628, 0.8553, 0.7102], ["O", 0.5182, 0.5282, 0.8521], ["Si", 0.5886, 0.0869, 0.8504], ["Si", 0.9504, 0.4443, 0.7786], ["Si", 0.2634, 0.873, 0.8693], ["O", 0.8621, 0.1417, 0.818], ["O", 0.9386, 0.7289, 0.9115], ["O", 0.3294, 0.2113, 0.8631], ["O", 0.2706, 0.9484, 0.8027]]}, "definitions": "The barrier for holes is the channel's valence edge less the insulator's, and that for electrons is the insulator's conduction edge less the channel's. By our own rule, the glass's valence edge passes over one filled level for every 20 anions, which in oxides usually puts it 0.2 to 0.7 eV under the highest, and with nitrogen can put it further. Its conduction edge passes over up to as many empty levels that are spread over fewer than ten atoms.", "notes_on_the_results": {"known_limit": "Against 12 measured cases on GaN and SiC, ten of this method's conduction edges were within about 0.8 eV, as often high as low. MgO's was about 3 eV too low, and that of an oxide of Al and Ti 1.5 eV too high. So a change in the barrier for electrons between insulators was no better than predicting none. "}, "run_times": ["r²SCAN and HSE06 on the channel's crystal (8 atoms): 8 s on 16 vCPUs (Intel Xeon).", "melt, quench and vibrations of the glass with PET-MAD, 6 runs (118 atoms): 2,722 to 3,165 s each on 4 vCPUs (AMD EPYC).", "r²SCAN relaxation of the glass in the DFT code, 6 runs (118 atoms): 154 to 590 s each on 16 vCPUs (AMD EPYC, Intel Xeon).", "levels of the glass in the DFT code, once with HSE06 and twice with dielectric-dependent PBE0, 6 runs (118 atoms): 252 to 727 s each on 16 vCPUs (AMD EPYC).", "melt and quench of the insulator on the channel with PET-MAD, 10 runs (292 atoms): 660 to 3,371 s each on 16 vCPUs (AMD EPYC, Intel Xeon).", "r²SCAN relaxation of the stack in the DFT code, 10 runs (388 atoms): 188 to 518 s each on 16 vCPUs (AMD EPYC, Intel Xeon)."]}